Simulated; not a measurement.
{"formula": "LaMg3Co8", "space_group": "R3m", "property": "relaxed structure and formation energy", "method": {"name": "r²SCAN", "program": "dft", "known_error": "On magnetic metals in our tests, it missed measured formation enthalpies by 0.08 eV per atom and volumes by 2% on average. Its competing phases and elements may have used any of our builds. Put on one zero, their energies agreed within 0.13 meV per atom in nine of ten, but about one magnetic run in fifty ended in another state."}, "notes": ["A learned potential took the relaxation's first steps, and DFT finished it. No distortion of lower symmetry was looked for, except any that an order of spins or orbitals brings, so the crystal may be unstable against one.", "The hull is built from a list of measured and predicted phases of these elements, in the same method. Most of those were relaxed by a learned potential and then loosely by DFT, which in a few left the potential's cell as it was.", "In our tests the cohesive energies of 22 transition metals missed by 0.4 eV per atom on average, and a compound carries its elements' errors in proportion.", "The states at the Fermi level are averaged over about 0.1 eV.", "A label such as Mg1 counts that element's sites, in the structure's order.", "The formation energy is relative to double hcp La, hcp Mg and ferromagnetic fcc Co (lower in r²SCAN than its usual form).", "Our list of phases has no other structure of this formula, so none was compared.", "r²SCAN puts the magnetic metals Cr, Fe and Co too low in energy beside many of their compounds, so one that has been made can seem unstable, most of all where that element is among its competing phases. In our tests, the formation energies of CoSb, Co₂P, Zr₂Co, HfCo₂, FeGe, FeSi and Cr₃Si lay about 0.1 to 0.2 eV per atom above measured ones, but those of Pt's alloys with Cr or Fe (CrPt₃, FePt, FePt₃ and Fe₃Pt) lay about as far below.", "r²SCAN can give a metal moments that are too large, or that the real one lacks, and can choose the wrong order."], "structure": {"cell": {"a": 4.917, "c": 24.688}, "sites": [["La", "3a", 0, 0, 0], ["Mg", "3a", 0, 0, 0.1298], ["Mg", "3a", 0, 0, 0.5001], ["Mg", "3a", 0, 0, 0.6168], ["Co", "3a", 0, 0, 0.3141], ["Co", "3a", 0, 0, 0.8159], ["Co", "9b", 0.1644, 0.8356, 0.4023], ["Co", "9b", 0.1717, 0.8283, 0.8932]], "relaxed_in": "r²SCAN", "before_relaxation": {"source": "a calculated one from the Alexandria database", "space_group": "R3m", "cell": {"a": 4.919, "c": 24.672}, "sites": [["La", "3a", 0, 0, 0], ["Mg", "3a", 0, 0, 0.1284], ["Mg", "3a", 0, 0, 0.4982], ["Mg", "3a", 0, 0, 0.6151], ["Co", "3a", 0, 0, 0.3114], ["Co", "3a", 0, 0, 0.8132], ["Co", "9b", 0.1644, 0.8356, 0.4002], ["Co", "9b", 0.1705, 0.8295, 0.8919]]}}, "values": {"formation_energy_eV_per_atom": 0.055, "energy_above_hull_meV_per_atom": 106, "cohesive_energy_eV_per_atom": 3.85, "band_gap_eV": 0.0, "states_at_fermi_level_per_eV_per_atom": 0.8, "unenhanced_sommerfeld_coefficient_mJ_per_K2_per_mol_of_atoms": 1.88, "density_g_per_cm3": 6.58, "volume_Å3_per_atom": 14.36, "magnetic_order": "ferromagnetic", "kind_of_order_is_decided_in_this_method": true, "net_moment_μB_per_formula_unit": 11.86, "dimensions_of_bonding": 3, "is_polar": true, "nearest_neighbours_Å": {"Co–Co": 2.39, "Mg–Co": 2.76, "La–Co": 2.88}, "neighbours": {"La": "12 Co (3 at 2.88, 6 at 2.99 and 3 at 3.01 Å) and 4 Mg (3 at 3.09 and 1 at 3.21 Å)", "Mg1": "12 Co (3 at 2.76 and 9 at 2.88 Å), 3 Mg at 2.98 Å and 1 La at 3.21 Å", "Mg2": "12 Co (3 at 2.79 and 9 at 2.87 Å) and 4 Mg (1 at 2.88 and 3 at 2.98 Å)", "Mg3": "12 Co (6 at 2.83, 3 at 2.94 and 3 at 3.27 Å), 1 Mg at 2.88 Å and 3 La at 3.09 Å", "Co1": "6 Co (3 at 2.56 and 3 at 2.59 Å), 3 La at 2.88 Å and 3 Mg at 2.94 Å [icosahedron]", "Co2": "6 Co (3 at 2.40 and 3 at 2.45 Å) and 6 Mg (3 at 2.87 and 3 at 2.88 Å) [icosahedron]", "Co3": "6 Co at 2.43 to 2.59 Å, 4 Mg (1 at 2.79, 2 at 2.88 and 1 at 3.27 Å) and 2 La at 2.99 Å [icosahedron]", "Co4": "6 Co at 2.39 to 2.56 Å, 5 Mg (1 at 2.76, 2 at 2.83 and 2 at 2.87 Å) and 1 La at 3.01 Å [icosahedron]"}, "lowest_mixture_of_other_formulas": [{"formula": "Co", "share_of_atoms": 0.667}, {"formula": "LaMg3", "space_group": "Fm-3m", "share_of_atoms": 0.333, "formation_energy_eV_per_atom": -0.152, "structure_is_from": "the Materials Project"}], "energy_above_that_mixture_meV_per_atom": 106}, "run_times": {"relaxation_and_ground_state": ["The learned potential PET-OMat, first guess at the structure, which DFT may not use (12 atoms): 9 s on 4 vCPUs (AMD EPYC).", "r²SCAN single point, 9 runs (12 atoms): from 8 s (64 k-points, spin-polarised) to 36 s (256 k-points, spin-polarised, light settings) on 4 vCPUs (AMD EPYC), summing to 3.7 min.", "r²SCAN single point, 16 runs (spin-polarised): from 16 s (24 atoms, 128 k-points, light settings) to 53 s (24 atoms, 256 k-points) on 16 vCPUs, summing to 6.5 min.", "r²SCAN relaxation, 4 runs (spin-polarised): from 17 s (12 atoms, 256 k-points, 2 steps) to 35 s (24 atoms, 128 k-points, 6 steps) on 16 vCPUs (AMD EPYC), summing to 1.8 min.", "r²SCAN single point (12 atoms, 256 k-points, spin-polarised, light settings): 97 s on 16 vCPUs (AMD EPYC).", "r²SCAN single point with band energies (12 atoms, 512 k-points, bands at 150 k-points, spin-polarised): 42 s on 16 vCPUs (AMD EPYC).", "Together these used 3.1 vCPU-hours."]}}